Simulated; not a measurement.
{"formula": "K2NaNpO5", "space_group": "Immm", "property": "effective masses", "method": {"name": "r²SCAN without spin–orbit coupling or phonons, as the bare bands' conductivity masses, averaged over each edge's carriers at 300 K", "program": "The DFT code and BoltzTraP2 26.3.1"}, "notes": ["A carrier's mass is the harmonic mean over directions.", "The distance to the next band is the least at one k-point, among the states within 0.1 eV of the edge.", "A density-of-states mass gives the effective density of states at 300 K, and can lie under the conductivity mass where a band isn't parabolic.", "Values are capped at 50 mₑ. A heavier mass is only rough, and the interpolation's noise can make it far too light.", "In reality an actinide's 5f bands are much changed by spin–orbit coupling and by correlation, which are left out, so the figures for any edge that is made of them are only a rough guide.", "Coordinates of k are in the reciprocal axes of the conventional cell.", "The remaining notes are on the crystal's structure and ground state.", "Where empty 5f levels set the gap, that in r²SCAN can be far narrower than a hybrid functional's, and we haven't tested it against measurement.", "With spin–orbit coupling a gap in r²SCAN is usually too narrow, so it needn't be nearer the real one than the gap without."], "caution": "Some of these results are doubtful; see the notes after them.", "values": {"electron_mass_mₑ": "over 50", "electron_masses_by_direction_mₑ": {"along a": "over 50", "along b": "over 50", "along c": "over 50"}, "electron_density_of_states_mass_mₑ": 36, "effective_density_of_conduction_states_at_300_K_per_cm3": 5.5e+21, "conduction_bottom_at": "zone-boundary point k = (0.5, 0, 0.5)", "distance_to_the_next_conduction_band_eV": 0.62, "hole_mass_mₑ": 3.6, "hole_masses_by_direction_mₑ": {"along b": 2.1, "along a": 3.6, "along c": 13}, "hole_density_of_states_mass_mₑ": 6.1, "effective_density_of_valence_states_at_300_K_per_cm3": 3.8e+20, "valence_top_at": "near k = (0, 0.6, 0.04)", "distance_to_the_next_valence_band_eV": 0.27}, "structure": {"cell": {"a": 4.282, "b": 5.908, "c": 12.493}, "sites": [["K", "4i", 0, 0, 0.2787], ["Na", "2b", 0, 0.5, 0.5], ["Np", "2d", 0.5, 0, 0.5], ["O", "2c", 0.5, 0.5, 0], ["O", "8l", 0, 0.2696, 0.1112]], "relaxed_in": "r²SCAN", "starting_structure": "a calculated one from the Alexandria database"}, "ground_state": {"method": "r²SCAN", "program": "dft", "energy_above_hull_meV_per_atom": 98, "magnetic_order": "none"}, "notes_on_the_results": {"notes": ["Electrons, whose edge lies at the zone-boundary point k = (0.5, 0, 0.5): 72 mₑ along a, 320 along b and 17000 along c, with a harmonic mean of 180. Their density-of-states mass, with all bands and valleys, is 36.3 mₑ. At the edge's own wavevector, the next band lies 0.70 eV higher. Among the states within 0.1 eV of the edge, that vertical distance falls to about 0.62 eV.", "The gap of these bands, 1.25 eV, is well under HSE06's with spin–orbit coupling, 2.59, so their edges may be other states than the real ones, or have other shapes."], "on_the_method": {"known_error": "We have no test on bands as narrow as its electrons' and holes', whose masses depend strongly on the functional, and whose real carriers often hop as small polarons."}}, "run_times": {"this_property": ["r²SCAN single point with band energies, 3 runs (9 atoms, 64 k-points): from 10 s (bands at 1 k-point) to 16 s (bands at 65 k-points) on 4 vCPUs (Intel Xeon), summing to 37 s.", "r²SCAN single point with band energies, 3 runs (9 atoms, 64 k-points): from 5 s to 11 s (both of those: bands at 320 k-points) on 16 vCPUs, summing to 24 s.", "BoltzTraP2, band interpolation and Boltzmann transport (9 atoms, 5 bands, 268 irreducible k-points): 4 s on 4 vCPUs (AMD EPYC).", "Together these used 9.1 vCPU-minutes."]}}